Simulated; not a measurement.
{"formula": "MgSnAsP", "space_group": "I2_12_12_1", "property": "phonon spectrum", "method": {"name": "harmonic phonons by finite displacements in r²SCAN+rVV10", "program": "The DFT code for the forces and phonopy 4.13 for the dynamical matrices, with our own scripts for the force constants, their interpolation and the sums", "known_error": "In our tests of r²SCAN on insulators without moments, the highest optical frequency at Γ, without any longitudinal shift, was typically 1.3% from the measured one (91 crystals) and the entropy at 298 K 1.2% (62), with nine in ten within about 6 and 4%, but one soft polar mode was 30% too low. Those tests had phonopy's usual interpolation, and not this one, which hasn't been tested against measurement. It's least sure for the softest sound waves, which it can make too stiff or too soft, and so for the displacements, above all in layers, chains or molecules."}, "notes": ["The force constants are from frozen waves at 5 distinct wavevectors, on a superlattice that is at least 11 Å across.", "The LO–TO splitting is from Born charges and ε∞ found by perturbation theory with r²SCAN.", "The optical frequencies at Γ are without the shift of the longitudinal modes.", "The sums over the modes are given whether or not the crystal survives to each temperature, and leave out anharmonicity and thermal expansion.", "An instability between the calculated wavevectors could be missed, as could a weak one to a uniform strain.", "The Debye temperature is that of a Debye spectrum with the same mean frequency, and can lie far from the usual one, which rests on the sound waves.", "Wavevectors q are in the reciprocal axes of the conventional cell.", "The values leave out spin–orbit coupling.", "The remaining notes are on the crystal's structure and ground state.", "The gap in r²SCAN+rVV10 is typically 20 to 30% too narrow, by our tests."], "values": {"has_imaginary_modes": false, "highest_frequency_cm-1": 373, "optical_frequencies_at_gamma_cm-1": [77, 77, 99, 100, 103, 123, 202, 209, 210, 224, 229, 233, 260, 276, 289, 321, 321, 331, 340, 344, 344], "highest_longitudinal_frequency_at_gamma_cm-1": 373, "frequencies_at_zone_boundary_cm-1": {"q = (1/2, 1/2, 0)": [50, 51, 55, 61, 69, 83, 100, 104, 167, 171, 202, 206, 230, 230, 260, 265, 284, 285, 322, 324, 332, 336, 342, 347], "q = (1/2, 0, 1/2)": [51, 65, 74, 82, 82, 95, 106, 115, 144, 165, 178, 207, 220, 233, 253, 258, 286, 289, 315, 321, 328, 338, 354, 357], "q = (0, 1/2, 1/2)": [53, 62, 74, 82, 85, 89, 115, 117, 130, 171, 192, 201, 224, 232, 239, 262, 290, 291, 314, 315, 334, 337, 349, 361], "q = (0, 0, 1)": [55, 62, 63, 72, 74, 79, 80, 97, 118, 147, 221, 226, 228, 230, 256, 281, 282, 292, 321, 322, 336, 338, 345, 349]}, "dispersion_cm-1": {"(ζ, 0, 0)": {"ζ = 0": [0, 0, 0, 77, 77, 99, 100, 103, 124, 202, 209, 210, 224, 229, 233, 260, 286, 289, 321, 324, 331, 344, 344, 365], "ζ = 1/4*": [36, 38, 54, 81, 89, 91, 95, 107, 130, 190, 197, 213, 218, 233, 242, 255, 287, 290, 320, 322, 328, 340, 349, 363], "ζ = 1/2*": [58, 61, 62, 73, 96, 98, 103, 113, 147, 165, 174, 210, 221, 234, 254, 256, 287, 289, 318, 318, 329, 337, 353, 358], "ζ = 3/4*": [59, 62, 65, 77, 82, 84, 97, 99, 133, 153, 199, 215, 229, 232, 258, 270, 286, 289, 322, 323, 328, 339, 348, 350], "ζ = 1": [55, 62, 63, 72, 74, 79, 80, 97, 118, 147, 221, 226, 228, 230, 256, 281, 282, 292, 321, 322, 336, 338, 345, 349]}, "(0, ζ, 0)": {"ζ = 0": [0, 0, 0, 77, 77, 99, 101, 103, 123, 202, 209, 210, 224, 232, 237, 260, 276, 292, 321, 321, 331, 340, 344, 373], "ζ = 1/4*": [36, 37, 58, 80, 81, 93, 93, 113, 127, 195, 196, 213, 225, 225, 237, 261, 279, 293, 316, 321, 329, 340, 345, 370], "ζ = 1/2*": [57, 60, 65, 72, 89, 95, 113, 122, 127, 176, 183, 207, 223, 233, 238, 266, 284, 295, 312, 317, 333, 337, 348, 362], "ζ = 3/4*": [57, 65, 65, 77, 77, 83, 95, 111, 126, 155, 199, 218, 232, 233, 244, 275, 284, 295, 315, 324, 335, 339, 343, 352], "ζ = 1": [55, 62, 63, 72, 74, 79, 80, 97, 118, 147, 221, 226, 228, 230, 256, 281, 282, 292, 321, 322, 336, 338, 345, 349]}, "(0, 0, ζ)": {"ζ = 0": [0, 0, 0, 77, 77, 100, 101, 103, 123, 202, 210, 211, 226, 229, 233, 260, 276, 289, 321, 330, 340, 344, 344, 351], "ζ = 1/4*": [19, 20, 32, 76, 77, 96, 99, 101, 119, 197, 212, 213, 224, 230, 237, 264, 277, 289, 321, 329, 339, 343, 344, 351], "ζ = 1/2*": [37, 38, 61, 75, 77, 86, 92, 96, 109, 182, 216, 219, 224, 230, 245, 272, 279, 290, 321, 326, 338, 341, 344, 350], "ζ = 3/4*": [50, 52, 70, 73, 77, 78, 84, 100, 103, 162, 219, 224, 227, 230, 253, 278, 281, 291, 321, 324, 336, 338, 345, 350], "ζ = 1": [55, 62, 63, 72, 74, 79, 80, 97, 118, 147, 221, 226, 228, 230, 256, 281, 282, 292, 321, 322, 336, 338, 345, 349]}}, "density_of_states": {"bin_width_cm-1": 20, "percent_of_modes": [0, 1, 7, 10, 11, 5, 2, 2, 3, 6, 4, 9, 4, 4, 8, 3, 13, 8, 1]}, "mean_frequency_cm-1": 204, "mean_frequency_by_element_cm-1": {"Mg": 246, "Sn": 135, "As": 163, "P": 270}, "debye_temperature_of_the_mean_frequency_K": 391, "widest_gap_cm-1": 17, "branch_groups": [{"branches": 18, "range_cm-1": [0, 295], "kinetic_energy_percent": {"As": 33, "Sn": 31, "Mg": 24, "P": 12}}, {"branches": 6, "range_cm-1": [312, 373], "kinetic_energy_percent": {"P": 64, "Mg": 29}}], "zero_point_energy_meV_per_atom": 37.9, "vibrational_free_energy_meV_per_atom": {"50 K": 37, "100 K": 34, "200 K": 16, "298 K": -11, "600 K": -137, "1000 K": -363}, "vibrational_entropy_J_per_K_mol_atoms": {"50 K": 3.9, "100 K": 10.6, "200 K": 22.4, "298 K": 31.1, "600 K": 47.6, "1000 K": 60.2}, "isochoric_heat_capacity_J_per_K_mol_atoms": {"50 K": 6.6, "100 K": 13.4, "200 K": 20.3, "298 K": 22.6, "600 K": 24.3, "1000 K": 24.7}, "isochoric_specific_heat_at_298_K_J_per_g_K": 0.364, "mean_on_site_force_constant_N_per_m": {"Mg": 99, "Sn": 178, "As": 146, "P": 150}, "rms_displacement_along_one_axis_at_298_K_Å": {"Mg": 0.117, "Sn": 0.1, "As": 0.103, "P": 0.102}, "rms_displacement_along_one_axis_at_0_K_Å": {"Mg": 0.061, "Sn": 0.039, "As": 0.044, "P": 0.052}, "rms_displacement_by_axis_at_298_K_Å": {"Mg": {"a": 0.115, "b": 0.115, "c": 0.12}, "Sn": {"a": 0.103, "b": 0.1, "c": 0.096}, "As": {"a": 0.103, "b": 0.103, "c": 0.103}, "P": {"a": 0.102, "b": 0.099, "c": 0.104}}}, "structure": {"cell": {"a": 5.934, "b": 6.011, "c": 11.674}, "sites": [["Mg", "4c", 0, 0.25, 0.1169], ["Sn", "4c", 0, 0.25, 0.6235], ["As", "4a", 0.7562, 0, 0.25], ["P", "4b", 0.25, 0.9916, 0]], "relaxed_in": "r²SCAN+rVV10", "starting_structure": "a calculated one from the Open Quantum Materials Database"}, "ground_state": {"method": "r²SCAN+rVV10", "program": "dft", "energy_above_hull_meV_per_atom": 3, "magnetic_order": "none"}, "notes_on_the_results": {"notes": ["For the interpolation, each force constant, apart from the dipoles' part, which is summed by Ewald's method, is shared among its pair's periodic images, with weights that fall as the seventh power of their distance, and the shares are then adjusted to meet Born and Huang's conditions of rotational invariance and zero stress. That leaves the modes at the superlattice's own wavevectors as they were calculated.", "The zone's boundary is listed only where a wave doubles the cell. The softest mode there has 54% of its kinetic energy on Sn and 36% on As. Sn moves furthest.", "The dispersion's lines are in the reciprocal axes of the conventional cell, and run from Γ up to the wave that doubles the primitive cell. A point with * is interpolated, which is least sure for the lowest branches, and can make a real mode imaginary, or an imaginary one real. At ζ = 0 the longitudinal modes have their shift for that direction."]}, "run_times": {"this_property": ["r²SCAN+rVV10 single point (8 atoms, 128 k-points): 19 s on 4 vCPUs (AMD EPYC).", "r²SCAN+rVV10 single point, 58 runs: from 8 s (8 atoms, 128 k-points) to 29 s (16 atoms, 64 k-points) on 16 vCPUs, summing to 14 min.", "r²SCAN DFPT permittivity and Born charges with their ground state (8 atoms, 135 k-points, 540-point k-mesh for the density and further k-points of its own for the field's response): 61 s on 16 vCPUs (AMD EPYC).", "phonopy, phonon spectrum and thermal properties from given force constants (8 atoms): 2 s on 4 vCPUs (AMD EPYC).", "phonopy, phonon spectrum and thermal properties from given force constants (8 atoms): 12 s on 1 vCPU (Intel Xeon).", "phonopy, phonon density of states from given force constants (8 atoms): 5 s on 1 vCPU (Intel Xeon).", "phonopy, phonon dispersion from given force constants (8 atoms): 1 s on 1 vCPU (Intel Xeon).", "Together these used 4.1 vCPU-hours."]}}